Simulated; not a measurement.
{"formula": "Zr2Au2In", "space_group": "P4/mbm", "property": "electric field gradients and quadrupole couplings", "method": {"name": "r²SCAN", "program": "dft", "known_error": "These runs use's own PAW data, which differ from the ground state's."}, "notes": ["The gradients are for atoms at rest. Vzz is the tensor's principal value of largest size. A coupling is the size of eQVzz/h, for the isotope's tabulated quadrupole moment Q (Stone, IAEA, INDC(NDS)-0833, 2021).", "Spin–orbit coupling is left out, which can move the gradients at and beside Au and In. In our tests it moved some heavy elements' by next to nothing, and Bi's in Bi₂Se₃ by over half.", "The remaining notes are on the crystal's structure and ground state.", "A real form can lie above another if it is made at high pressure or temperature. DFT can also misrank two forms, as r²SCAN puts rutile above anatase, and hcp Co above bcc."], "caution": "Some of these results are doubtful; see the notes after them.", "values": {"sites": {"Zr": {"Vzz_1e21_V_per_m2": 8.15, "asymmetry": 0.73, "isotope": "91Zr", "quadrupole_coupling_size_MHz": 34.7, "highest_NQR_line_MHz": 9.59}, "Au": {"Vzz_1e21_V_per_m2": -9.56, "asymmetry": 0.51, "Vzz_axis": "at right angles to c (towards a neighbouring Au)", "isotope": "197Au", "quadrupole_coupling_size_MHz": 126, "highest_NQR_line_MHz": 65.9}, "In": {"Vzz_1e21_V_per_m2": 5.21, "asymmetry": 0.0, "isotope": "115In", "quadrupole_coupling_size_MHz": 97.2, "highest_NQR_line_MHz": 16.2}}}, "structure": {"cell": {"a": 7.482, "c": 3.681}, "sites": [["Zr", "4g", 0.1715, 0.6715, 0], ["Au", "4h", 0.3704, 0.8704, 0.5], ["In", "2b", 0, 0, 0.5]], "relaxed_in": "r²SCAN", "starting_structure": "a calculated one from the Materials Project"}, "ground_state": {"method": "r²SCAN", "program": "dft", "energy_above_hull_meV_per_atom": 45, "magnetic_order": "none"}, "notes_on_the_results": {"notes": ["By Löwdin's projections in the DFT code, Au's d orbitals hold 9.49 electrons, and dxy + dx²−y² − (dxz + dyz)/2 − dz² is +0.02, with z along the axis of Vzz. These counts move charge from anions to cations, so they compare only between sites with like neighbours, and to about 0.03 electron. A positive imbalance makes Vzz more positive, but uneven p orbitals, which aren't counted, often outweigh it.", "The gradient at Au is less sure than the known error says. Those of linear gold(I) were 11 to 38% too small, and those of square-planar gold(III) up to 1.9 mm/s off, most of all where the measured one is near zero.", "At Zr and In, a coarser mesh of k-points may change the gradient by up to a quarter, or by 0.04 × 10²¹ V/m² where it is small.", "The remaining notes are on the crystal's structure and ground state.", "The crystal lies 45 meV per atom above another structure of this formula, one from the Materials Project in space group P4_2/mnm."]}, "run_times": {"this_property": ["r²SCAN single point with electric field gradients (10 atoms, 1,944 k-points): 2.0 min on 4 vCPUs (Intel Xeon).", "r²SCAN single point with electric field gradients on a coarser k-mesh as a check (10 atoms, 900 k-points): 25 s on 4 vCPUs (Intel Xeon).", "r²SCAN single point (10 atoms, 448 k-points): 23 s on 4 vCPUs (AMD EPYC).", "Together these used 11 vCPU-minutes."]}}